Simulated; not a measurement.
{"formula": "YAuSe2", "space_group": "P-42_1m", "property": "orbital make-up of the electronic states", "method": {"name": "r²SCAN, with Löwdin's projections of the states", "program": "our DFT code", "known_error": "In our tests on 61 crystals, our DFT code and VASP agreed within 0.05 eV on a centre and 1 point on a share nine times in ten, but another choice of orbitals often changes a share by 10 to 60% of itself, and typically moves a centre by 0.1 eV, or by 0.3 for an early metal's d and 0.7 for a metal's p."}, "notes": ["Our DFT code projects the states on free atoms' orbitals, made orthogonal by Löwdin's method, and our own script averages over energy, so counts and shares are approximate.", "A shell's centre is the mean energy of the middle 80% of its filled states, over all its element's atoms, and its marks are the means around their 10% and 90% points. Its count includes its share of the bonds, so a formally empty shell has one too.", "Energies are from the valence-band top, and states are counted down to −12 eV, or −17 for Y 4d and Se 4p. A shell may have gaps between its marks, so its centre is a mean and needn't be a level. Weight in a distant band can pull a mark far out, and the centre too.", "The shares of the highest filled and the lowest empty state are means over any states that are degenerate with them. Those within 0.3 eV can differ, since a flatter band nearby can outweigh that state.", "The d shell of Y is wide enough to take in part of the neighbours' states, so its weight in the filled states can be too high.", "These states are calculated without spin–orbit coupling, which would split Au 5d and Se 4p."], "caution": "Some of these results are doubtful; see the notes after them.", "values": {"filled_shells": {"Y 4d": {"electrons_per_atom": 1.9, "centre_eV": null, "lower_mark_eV": null, "upper_mark_eV": -1.0}, "Au 5d": {"electrons_per_atom": 9.7, "centre_eV": -3.48, "lower_mark_eV": -4.7, "upper_mark_eV": -1.4}, "Se 4p": {"electrons_per_atom": 4.7, "centre_eV": -2.88, "lower_mark_eV": -5.0, "upper_mark_eV": -0.6}}, "shares_within_0.3_eV_of_the_valence_band_top_percent": {"Se 4p": 67, "Au 5d": 24, "Y 4d": 5, "the rest": 4}, "shares_within_0.3_eV_of_the_conduction_band_bottom_percent": {"Se 4p": 26, "Y 4d": 22, "Au 5d": 3, "the rest": 49}, "shares_of_the_highest_filled_state_percent": {"Se 4p": 72, "Au 5d": 23, "Y 4d": 2, "the rest": 3}, "shares_of_the_lowest_empty_state_percent": {"Se 4p": 24, "Y 4d": 18, "Au 5d": 4, "the rest": 55}}, "structure": {"cell": {"a": 6.564, "c": 4.478}, "sites": [["Y", "2c", 0, 0.5, 0.1902], ["Au", "2a", 0, 0, 0], ["Se", "4e", 0.2003, 0.7003, 0.7112]], "relaxed_in": "r²SCAN", "starting_structure": "a calculated one from the Alexandria database"}, "ground_state": {"method": "r²SCAN", "program": "our DFT code", "energy_above_hull_meV_per_atom": 93, "magnetic_order": "none"}, "notes_on_the_results": {"notes": ["Part of Y 4d lies far down, among the s bands, which pull its lower mark down to −11.0 eV, and can pull its centre too, which comes out at −3.50 eV, so neither is given as a value.", "The rest of the states lies in shells that aren't named, such as most elements' outer s, or in no orbital, as between the atoms. At the conduction-band bottom it is so large that the named shells are a poor description. Most metals' empty p shells aren't projected on, so their neighbours' counts and shares take in part of that weight.", "The remaining notes are on the crystal's structure and ground state.", "Another structure of this formula, one built by analogy with a form of YAgSe₂, in space group Pnma, lies 37 meV per atom below the crystal.", "At its size, the gap in r²SCAN is typically 20 to 40% too narrow, by our tests, and can be under half the real one."]}, "run_times": {"this_property": ["Our DFT code, r²SCAN single point with density of states (8 atoms, 175 k-points, 1,053-point k-mesh for the density of states): 17 s on 16 vCPUs (Intel Xeon)."]}}